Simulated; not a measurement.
{"series": "Steps on Rh(111)", "what_changes": "the step's direction", "about": "These values are gathered from the members' own records, and the series may have further members that aren't given here. A pair of members is compared in the methods that have both. The methods disagree on it if two put it in opposite orders, each by more than any stated margin, and it's otherwise too close to tell if one is within that margin. Signs are counted likewise. A percentage is null where the mean size is within the margin. Agreement between methods doesn't show that they're right.", "quantities": [{"quantity": "the step's energy with the widest terraces calculated, in meV/Å", "methods_and_checks": ["Single points in VASP on PBEsol's structures, each stretched to the method's own bulk lattice, at 0 K and with no reconstruction. The slabs are about 18 Å thick, with 0.3 eV of smearing. The method missed our check against eight measured ratios of step energies, with a median error of 14% in r²SCAN+rVV10."], "members": [{"member": "the A step (close-packed, with a square microfacet)", "note": "Of the (223) face: In r²SCAN+rVV10, spin lowers the thinner slab by 3 meV for each period of step, so that method's values, which are without spin, aren't of its lowest state. The other methods weren't tried with spin. Of the (557) face: In r²SCAN+rVV10, spin lowers the thinner slab by 7 meV for each period of step, so that method's values, which are without spin, aren't of its lowest state. The other methods weren't tried with spin. Of the (221) face: In r²SCAN+rVV10, spin lowers the thinner slab by 11 meV for each period of step, so that method's values, which are without spin, aren't of its lowest state. The other methods weren't tried with spin. Of the (553) face: In r²SCAN+rVV10, spin lowers the thinner slab by 7 meV for each period of step, so that method's values, which are without spin, aren't of its lowest state. The other methods weren't tried with spin. Of the (775) face: In r²SCAN+rVV10, spin lowers the thinner slab by 5 meV for each period of step, so that method's values, which are without spin, aren't of its lowest state. The other methods weren't tried with spin. Of the (132) face: In r²SCAN+rVV10, spin lowers the thinner slab by 32 meV for each period of step, so that method's values, which are without spin, aren't of its lowest state. The other methods weren't tried with spin. Of the (243) face: In r²SCAN+rVV10, spin lowers the thinner slab by 12 meV for each period of step, so that method's values, which are without spin, aren't of its lowest state. The other methods weren't tried with spin. Of the (354) face: In r²SCAN+rVV10, spin lowers the thinner slab by 22 meV for each period of step, so that method's values, which are without spin, aren't of its lowest state. The other methods weren't tried with spin. Of the (465) face: In r²SCAN+rVV10, spin lowers the thinner slab by 21 meV for each period of step, so that method's values, which are without spin, aren't of its lowest state. The other methods weren't tried with spin.", "r²SCAN+rVV10": 210.8, "PBEsol": 212.3, "RPBE": 164.2, "LDA": 224.7}, {"member": "the B step (close-packed, with a triangular microfacet)", "note": "Of the (223) face: In r²SCAN+rVV10, spin lowers the thinner slab by 3 meV for each period of step, so that method's values, which are without spin, aren't of its lowest state. The other methods weren't tried with spin. Of the (557) face: In r²SCAN+rVV10, spin lowers the thinner slab by 7 meV for each period of step, so that method's values, which are without spin, aren't of its lowest state. The other methods weren't tried with spin. Of the (221) face: In r²SCAN+rVV10, spin lowers the thinner slab by 11 meV for each period of step, so that method's values, which are without spin, aren't of its lowest state. The other methods weren't tried with spin. Of the (553) face: In r²SCAN+rVV10, spin lowers the thinner slab by 7 meV for each period of step, so that method's values, which are without spin, aren't of its lowest state. The other methods weren't tried with spin. Of the (775) face: In r²SCAN+rVV10, spin lowers the thinner slab by 5 meV for each period of step, so that method's values, which are without spin, aren't of its lowest state. The other methods weren't tried with spin. Of the (132) face: In r²SCAN+rVV10, spin lowers the thinner slab by 32 meV for each period of step, so that method's values, which are without spin, aren't of its lowest state. The other methods weren't tried with spin. Of the (243) face: In r²SCAN+rVV10, spin lowers the thinner slab by 12 meV for each period of step, so that method's values, which are without spin, aren't of its lowest state. The other methods weren't tried with spin. Of the (354) face: In r²SCAN+rVV10, spin lowers the thinner slab by 22 meV for each period of step, so that method's values, which are without spin, aren't of its lowest state. The other methods weren't tried with spin. Of the (465) face: In r²SCAN+rVV10, spin lowers the thinner slab by 21 meV for each period of step, so that method's values, which are without spin, aren't of its lowest state. The other methods weren't tried with spin.", "r²SCAN+rVV10": 191.3, "PBEsol": 195.4, "RPBE": 148.1, "LDA": 208.7}, {"member": "the open step along [11-2]", "note": "Of the (223) face: In r²SCAN+rVV10, spin lowers the thinner slab by 3 meV for each period of step, so that method's values, which are without spin, aren't of its lowest state. The other methods weren't tried with spin. Of the (557) face: In r²SCAN+rVV10, spin lowers the thinner slab by 7 meV for each period of step, so that method's values, which are without spin, aren't of its lowest state. The other methods weren't tried with spin. Of the (221) face: In r²SCAN+rVV10, spin lowers the thinner slab by 11 meV for each period of step, so that method's values, which are without spin, aren't of its lowest state. The other methods weren't tried with spin. Of the (553) face: In r²SCAN+rVV10, spin lowers the thinner slab by 7 meV for each period of step, so that method's values, which are without spin, aren't of its lowest state. The other methods weren't tried with spin. Of the (775) face: In r²SCAN+rVV10, spin lowers the thinner slab by 5 meV for each period of step, so that method's values, which are without spin, aren't of its lowest state. The other methods weren't tried with spin. Of the (132) face: In r²SCAN+rVV10, spin lowers the thinner slab by 32 meV for each period of step, so that method's values, which are without spin, aren't of its lowest state. The other methods weren't tried with spin. Of the (243) face: In r²SCAN+rVV10, spin lowers the thinner slab by 12 meV for each period of step, so that method's values, which are without spin, aren't of its lowest state. The other methods weren't tried with spin. Of the (354) face: In r²SCAN+rVV10, spin lowers the thinner slab by 22 meV for each period of step, so that method's values, which are without spin, aren't of its lowest state. The other methods weren't tried with spin. Of the (465) face: In r²SCAN+rVV10, spin lowers the thinner slab by 21 meV for each period of step, so that method's values, which are without spin, aren't of its lowest state. The other methods weren't tried with spin.", "r²SCAN+rVV10": 229.2, "PBEsol": 235.3, "RPBE": 180.8, "LDA": 250.0}], "agreement": {"margin": 3.0, "all methods": {"on_each_member's_sign": {"agree": 3, "disagree": 0}, "on_each_pair's_order": {"agree": 3, "disagree": 0}}, "PBEsol against r²SCAN+rVV10": {"on_each_member's_sign": {"agree": 3, "disagree": 0}, "on_each_pair's_order": {"agree": 3, "disagree": 0}, "mean_difference": 3.9, "mean_absolute_difference_as_percent_of_the_mean_size": 1.9, "mean_absolute_difference_in_changes_between_members_as_percent_of_their_mean_size": 12.1}, "RPBE against r²SCAN+rVV10": {"on_each_member's_sign": {"agree": 3, "disagree": 0}, "on_each_pair's_order": {"agree": 3, "disagree": 0}, "mean_difference": -46.1, "mean_absolute_difference_as_percent_of_the_mean_size": 21.9, "mean_absolute_difference_in_changes_between_members_as_percent_of_their_mean_size": 13.7}, "LDA against r²SCAN+rVV10": {"on_each_member's_sign": {"agree": 3, "disagree": 0}, "on_each_pair's_order": {"agree": 3, "disagree": 0}, "mean_difference": 17.4, "mean_absolute_difference_as_percent_of_the_mean_size": 8.3, "mean_absolute_difference_in_changes_between_members_as_percent_of_their_mean_size": 18.2}}}]}